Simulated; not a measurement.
{"property": "binding of a point defect to a dislocation", "host": "ZnSe", "host_structure": "zinc-blende", "dislocation": "perfect screw dislocation", "burgers_vector": "1/2⟨110⟩, 4.01 Å long", "line": "⟨110⟩", "form": "another bonding, which relaxed from the start 'glide set, reconstructed with a double period'", "defect": "Al in place of Zn", "series": ["Substitutes for Zn, and its vacancy, at the perfect screw dislocation (glide set) in ZnSe, by defect", "Al in place of Zn at the dislocations of ZnSe, by dislocation"], "definition": "The defect's energy in the perfect crystal less that at its best place found at the core, each over the same cell without it, so that a positive value means attraction. The defect is defined by the atoms added and removed, and may take any shape. The main value has the Fermi level at the middle of each method's own gap, and on each side the charge that HSE06 makes stable there, among those found. The cores' own bands keep their filling.", "cell": "A periodic cell of 576 atoms, 16.0 Å long along the line, has two straight dislocations of opposite sign. Each lies 20 Å from the nearest other, and the cell was strained to cancel its mean stress, except along the line. They were begun undissociated, and the cell is too small for widely split partials. One dislocation takes the defect.", "method": "Plane-wave PAW DFT in our DFT code, at 0 K, with no vibrations or spin–orbit coupling. Every run has a cutoff of 330 eV (the middle of its fade, and below the program's default for many elements), with our DFT code's larger frozen core for Se, and Gaussian smearing of 0.01 eV. r²SCAN relaxed the structures, at its own lattice. The values in HSE06 and a dielectric-dependent r²SCAN hybrid (15.6% exact exchange, which is 1/ε∞ in r²SCAN) are single points on those. Each supercell's energy follows our DFT code's search for lower electronic states, magnetic ones included. The reference is a perfect supercell of 576 atoms with the same length along the line. Forces are under 0.02 eV/Å, at the k-point (¼, ¼, ¼). Charged cells have Kumagai and Oba's correction, with r²SCAN's static permittivity (a mean of 9.5), and the two cells are aligned by the potential at the atoms farthest from the cores. A charge counts only where our own test finds its carriers bound to the defect, and not spread through the cell or along a core. A carrier that only a hybrid's own relaxation would trap is missed.", "search": "At the core the learned potential PET-MAD made 56 relaxations, from unlike sites and from random leaps. At each charge of the main search another learned potential relaxed 36 starts. DFT relaxed 18 structures: the lowest of those and some sites picked for their strain or bonding, and at other charges its own lowest and some with a bond opened. The perfect crystal was searched likewise, with 3 in DFT.", "known_errors": "This kind of calculation missed its small check against measurements. In Si, r²SCAN binds neutral O 44% and neutral B 90% more strongly than measured, and neutral Au 53% more weakly, though measurements average over sites. A weaker check of sites, mostly against images of nitride alloys, passed with 9 of 10: in eight cases in GaN, AlN and diamond (four from one experiment) r²SCAN puts the solute on the observed side of the core, as its size alone would, and in GaN it picks the dislocation that gathers more Al, but not the one that gathers more Mg. Binding energies in other hosts, and the charge levels, are unchecked. In 15 repeats, a cell with 1.8 times the atoms changed r²SCAN's binding by 0.025 eV (3%) on average, and by up to 0.08 eV (20%) for a charged dopant in GaAs. In 5, a longer line changed it by 0.016 eV (1%) on average. In 29 random cases, two searches from different seeds, one twice as wide and neither with exchanges of atoms, gave main values within 0.05 eV in 25. For a vacancy and an interstitial in SiC they differed by 0.6 and 0.7 eV (19 and 66%). In 6 cases the energy at some charge differed by over 0.1 eV, so the other charges and the levels are less sure. On 67 bindings in 14 semiconductors, r²SCAN in VASP differed by 0.024 eV (2%) on average, and at most by 0.18 eV (43%), for Cu in InP. That leaves out five in which VASP ended in another spin state, and those in which it gave no value. In 58 tests of r²SCAN, PBEsol and RPBE on small cells, these settings gave forces within 0.5% of those at 600 eV with the default cores.", "doubts": ["Some of these results are doubtful; see the notes after them."], "charge": {"at_the_core": 1, "in_the_perfect_crystal": 1}, "binding_energy_eV": {"r²SCAN": 0.26, "HSE06": 0.26, "dielectric-dependent r²SCAN hybrid": 0.27}, "agreement": "All find attraction. They span 0.01 eV, or 4% of their mean size.", "by_charge": {"+1": {"r²SCAN at the core": "4 Se at 2.35–2.45 Å, 0.0 μB", "r²SCAN in the perfect crystal": "4 Se at 2.41–2.42 Å, 0.0 μB", "binding_eV": {"r²SCAN": 0.26, "HSE06": 0.26}}, "0": {"r²SCAN at the core": "3 Se + 1 Zn at 2.36–2.81 Å, 1.0 μB, and metastable, as freeing carriers to a band gains 0.13 eV", "r²SCAN in the perfect crystal": "leaves electrons in a band"}, "−1": {"r²SCAN at the core": "3 Se + 1 Zn at 2.40–2.52 Å, 0.0 μB", "r²SCAN in the perfect crystal": "leaves electrons in a band"}, "−3": {"r²SCAN at the core": "leaves electrons in a band", "r²SCAN in the perfect crystal": "not calculated"}}, "charge_levels": {"about": "Transitions between the charges that count, in eV above the perfect crystal's valence edge, so with no shallow, hydrogen-like ones. HSE06 has only the charges that r²SCAN makes stable, or nearly so, in or near its gap, at the core or in the crystal. The core's are given only within the window in which the clean core stays neutral, as judged by the clean array's bands and by opening or forming a bond to trap two carriers, with like trials of one. Here it's narrowed by a deeper trap, which separate runs found by relaxing a guest's charged form without the guest.", "r²SCAN": {"crystal's_gap": 1.88, "in_the_perfect_crystal": "none found", "window": [0.12, 1.77], "at_the_core": {"+1/−1": 1.6}, "binding_eV_with_the_Fermi_level_at_the_window's_ends": [0.26, 0.61]}, "HSE06": {"crystal's_gap": 2.42, "in_the_perfect_crystal": "none found", "window": [0.4, 2.31], "at_the_core": {"+1/−1": 2.02}, "binding_eV_with_the_Fermi_level_at_the_window's_ends": [0.26, 0.83]}}, "by_place": {"about": "r²SCAN's binding at each unlike place that it relaxed, with the charge +1 there and in the perfect crystal.", "columns": ["x from the core's middle (Å)", "y", "the clean site's volume (% over the crystal's)", "nearest atoms", "binding (eV)"], "rows": [[4.1, -3.2, 0.0, "4 Se at 2.35–2.45 Å", 0.26], [2.8, 0.0, 0.1, "4 Se at 2.36–2.50 Å", 0.21], [0.6, -3.1, 1.2, "4 Se at 2.37–2.45 Å", 0.17], [9.9, -9.7, 0.2, "4 Se at 2.41–2.42 Å", 0.01, "between the dislocations"], [-0.7, 0.2, 11.8, "4 Se at 2.33–2.54 Å", -0.04], [-2.1, 3.6, -1.8, "4 Se at 2.40–2.42 Å", -0.04]]}, "structures_in_r²SCAN": {"about": "Of the main states. Atoms are given in Å from the guest, with z along the line, and at the core y normal to {111}. The crystal's nearest neighbours are 2.45 Å apart. A Löwdin charge depends on its basis, and suits only a comparison of the two places.", "clean_core": {"period_ang": 4.01, "in_8.01_ang_of_line": {"rings_of_3_4_5_or_7_atoms": {}, "atoms_without_their_four_usual_neighbours": {"Se bonded to 3 Zn": 2, "Zn bonded to 3 Se": 2}}, "shortest_and_longest_bonds_ang": {"Zn–Se": [2.31, 2.59]}, "least_and_greatest_bond_angle_deg": [86, 135]}, "at_the_core": {"ang_from_the_core's_middle": 5.2, "clean_site's_Voronoi_volume_percent_over_the_crystal's": 0.0, "clean_site's_neighbours": {"Se": 4}, "electron's_potential_energy_at_the_clean_site_over_the_far_atoms'_eV": 0.11, "nearest_atoms": "4 Se at 2.35–2.45 Å", "ang_off_its_site": 0.07, "host_atoms_that_moved_over_0.3_bonds": 1, "Lowdin_charge_e": 0.49, "moment_added_to_the_cell_muB": 0.0, "charge_correction_eV": 0.08, "atoms": ["Al 0.00 0.00 0.00", "Se -0.07 2.31 0.41", "Se 1.15 -0.83 -1.95", "Se -2.29 -0.77 -0.33", "Se 1.11 -0.82 2.02", "Zn -1.34 3.22 -1.45", "Zn -3.49 0.16 1.66", "Zn 3.47 0.06 -1.77", "Zn 2.17 3.26 0.53", "Zn -0.06 0.05 -3.99", "Zn 1.14 -3.30 1.95", "Zn -2.33 -3.25 -0.31", "Zn 1.14 -3.32 -2.05", "Zn -0.06 0.07 4.07", "Zn 3.45 0.06 2.23", "Zn -3.51 0.12 -2.42", "Se -0.06 2.45 -3.56", "Se -2.33 -0.78 3.65", "Se -3.28 2.56 1.47"]}, "in_the_perfect_crystal": {"nearest_atoms": "4 Se at 2.41–2.42 Å", "ang_off_its_site": 0.0, "host_atoms_that_moved_over_0.3_bonds": 0, "Lowdin_charge_e": 0.51, "moment_added_to_the_cell_muB": 0.0, "charge_correction_eV": 0.08, "atoms": ["Al 0.00 0.00 0.00", "Se 0.00 2.41 0.00", "Se -2.28 -0.81 0.00", "Se 1.14 -0.81 -1.97", "Se 1.14 -0.80 1.97", "Zn 3.51 0.02 -1.99", "Zn 3.51 0.02 1.99", "Zn -1.18 3.28 -2.04", "Zn -3.48 0.02 -2.04", "Zn 1.15 -3.32 -1.99", "Zn -3.48 0.02 2.05", "Zn -1.18 3.28 2.05", "Zn 1.15 -3.32 1.99", "Zn 2.36 3.28 0.00", "Zn -0.03 0.02 -4.04", "Zn -2.30 -3.32 0.00", "Zn -0.03 0.02 4.04"]}}, "notes_on_the_results": {"doubts": ["Atoms over two bonds from the defect moved by up to 1.1 Å, so the core has shifted or been rebuilt, and the value holds for one defect in each 16 Å of line."]}, "run_times": ["r²SCAN relaxation of the host alone in the dipole's cell, with a search for lower electronic states, in our DFT code (576 atoms): 44 s on one H100.", "a search of a defect's sites and shapes, with the learned potential PET-MAD, 2 runs (576 atoms): 140 to 383 s each on 16 vCPUs (AMD EPYC 9755, Intel Xeon).", "r²SCAN relaxation of the defect in the dipole's cell, with a search for lower electronic states, in our DFT code, 18 runs (576 atoms): 45 to 94 s each on one H100.", "relaxations with a learned potential, and not DFT, 7 runs (576 atoms): 5 to 11 s each on one shared H100.", "r²SCAN relaxation of the host after the guest has left, in the dipole's cell, with a search for lower electronic states, in our DFT code, 4 runs (576 atoms): 45 to 54 s each on one H100.", "HSE06 single point of the defect in the dipole's cell, with a search for lower electronic states, in our DFT code, 2 runs (576 atoms): 97 to 105 s each on one H100.", "HSE06 single point of the host alone in the dipole's cell, with a search for lower electronic states, in our DFT code (576 atoms): 98 s on one H100.", "r²SCAN relaxation of carriers that the clean core traps, in the dipole's cell, with a search for lower electronic states, in our DFT code, 8 runs (576 atoms): 47 to 140 s each on one H100.", "dielectric-dependent r²SCAN hybrid single point of the defect in the dipole's cell, with a search for lower electronic states, in our DFT code (576 atoms): 142 s on one H100.", "dielectric-dependent r²SCAN hybrid single point of the host alone in the dipole's cell, with a search for lower electronic states, in our DFT code (576 atoms): 144 s on one H100.", "r²SCAN relaxation of the host alone in the perfect supercell, with a search for lower electronic states, in our DFT code (576 atoms): 46 s on one H100.", "r²SCAN relaxation of the defect in the perfect supercell, with a search for lower electronic states, in our DFT code, 3 runs (576 atoms): 43 to 72 s each on one H100.", "HSE06 single point of the defect in the perfect supercell, with a search for lower electronic states, in our DFT code (576 atoms): 99 s on one H100.", "HSE06 single point of the host alone in the perfect supercell, with a search for lower electronic states, in our DFT code (576 atoms): 96 s on one H100.", "dielectric-dependent r²SCAN hybrid single point of the defect in the perfect supercell, with a search for lower electronic states, in our DFT code (576 atoms): 139 s on one H100.", "dielectric-dependent r²SCAN hybrid single point of the host alone in the perfect supercell, with a search for lower electronic states, in our DFT code (576 atoms): 143 s on one H100."]}